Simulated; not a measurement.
{"formula": "Y4AsS2", "space_group": "C2/m", "property": "optical response and colour of a metal", "method": {"name": "r²SCAN", "program": "dft", "known_error": "In our tests on 21 metals, its reflectance near 633 nm missed the measured one by 4 percentage points in the median, but by 19 to 28 in copper, TiN and AuAl₂, and in an earlier test by 38 in VN."}, "notes": ["The spectrum is that of independent particles, without local fields or spin–orbit coupling. The free electrons' damping isn't calculated, but taken as 0.1 eV. The transitions between bands are smeared by 0.1 eV, and their lifetimes, which would smooth peaks and dips, are left out.", "A reflectance is a flat surface's at normal incidence, and the colour is that of its mirror reflection in daylight. They and ε are means over polarisations. The film is free-standing and has that mean ε, and the sunlight is AM1.5G. The sphere is far smaller than the wavelength, and a value for a range is a mean over photon energy. The dip is the lowest clear local minimum from 390 to 750 nm, and its place is only rough.", "The lowest plasmon is taken as the first energy at which ε₁ rises through zero with an ε₂ under 2, or under 5 if that zero is sharp. The strongest peak of energy loss can lie far higher. Over 8 eV ε₁ often grazes zero, so the plasmon can be many eV wide, and another zero could have counted. Its energy hasn't been tested against measurement."], "structure": {"cell": {"a": 14.789, "b": 3.927, "c": 6.675, "beta": 116.34}, "sites": [["Y", "4i", 0.1255, 0, 0.4595], ["Y", "4i", 0.3713, 0, 0.0339], ["As", "2a", 0, 0, 0], ["S", "4i", 0.2575, 0, 0.2621]], "relaxed_in": "r²SCAN", "starting_structure": "a calculated one from the Alexandria database"}, "values": {"unscreened_plasma_energy_of_free_electrons_eV": 2.29, "least_unscreened_plasma_energy_over_polarisations_eV": 2.13, "polarisation_of_plasmon_and_onset": "in the direction in which the crystal conducts best", "lowest_plasmon_eV": 15.23, "interband_onset_eV": null, "reflectance_percent": {"450 nm": 31, "550 nm": 34, "633 nm": 41, "650 nm": 40}, "permittivity_at_633_nm": {"ε1": 0.73, "ε2": 9.8}, "dip_in_reflectance": {"wavelength_nm": 440, "reflectance_percent": 30}, "interband_ε2": {"0.5 eV": 36, "0.75 eV": 26, "1 eV": 23, "1.25 eV": 17, "1.5 eV": 12, "2 eV": 9.3, "3 eV": 7.3, "5 eV": 5.2}, "colour_CIELAB": {"L*": 66, "a*": 5, "b*": 6, "C*": 8}, "sunlight_absorbed_by_an_opaque_piece_percent": 56, "daylight_through_a_10_nm_film_percent": 48, "width_of_hyperbolic_range_eV": 0.0, "absorption_of_a_small_sphere_in_water_um2_per_um3": {"400 to 700 nm": 21, "700 to 1350 nm": 9.3}, "mean_interband_ε2_from_800_to_2500_nm": 21}, "ground_state": {"method": "r²SCAN", "program": "dft", "energy_above_hull_meV_per_atom": 111, "magnetic_order": "none"}, "notes_on_the_results": {"notes": ["The free electrons' plasma energy is 2.29 eV (2.4 at 58° from a, 2.3 at 31° from c and 2.1 along b). The plasmon is given for light polarised in the direction in which the crystal conducts best. That polarisation's ε₁ first rises through zero at 0.65 eV, but with an ε₂ of 27 that is too damped to count as a plasmon. The lowest zero that is sharp, or has little loss, is the plasmon at 15.23 eV.", "Up to 8 eV, the mean ε₂ of the transitions between bands has a local peak of 6.7 at 6.2 eV. For light polarised in the direction in which the crystal conducts best, the ε₂ of the transitions between bands is already over 1 at 0.3 eV, the lowest energy that is looked at, so no onset is given. A clear window, in which it stays under 1 just above the plasmon, is looked for only where the plasmon lies under 5 eV.", "At 633 nm, by axis, ε is −2.1 + 12i at 12° from a, 0.75 + 9.1i at 14° from c and 3.5 + 8.6i along b. Depending on the polarisation, the reflectance runs from 34 to 49%, a contrast of 14 points by the unrounded values.", "The absorption of a small sphere of it in water has no strong, clear peak between 0.5 and 5 eV, but rises to 46 μm² per μm³ by 5 eV. The sphere's plasmon needs ε₁ near −3.5 and a small ε₂.", "From 0.51 eV to 2.30 eV, ε₁ is negative for one polarisation and positive for another, and that is the widest of several such stretches. But to count as hyperbolic it has to be larger in size than ε₂ in both, and no such range is 0.05 eV wide. Within that stretch it comes nearest at 2.12 eV, where ε is −3.1 + 7.4i at 15° from a and 4.0 + 8.9i along b."]}, "run_times": {"this_property": ["r²SCAN single point with independent-particle optics (7 atoms, 384 k-points, 105 bands, k·p interpolation between the k-points): 2.3 min on 4 vCPUs (Intel Xeon)."]}}